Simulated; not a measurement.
{"formula": "BeSiAsP", "space_group": "I2_12_12_1", "property": "point defect", "of": {"defect": "P on As's site"}, "method": {"name": "DD-RSH-CAM supercell at one k-point, with the atoms held where r²SCAN left them after a search in PBEsol, and corrected for its size", "program": "VASP 6.6.1, with our DFT code for the band gap and the permittivities, and pydefect 0.10.1 for the correction"}, "notes": ["Charges from +2 to −2 were calculated, in a supercell of 48 atoms whose images lie 9.8 Å apart. There, at one mean-value k-point, away from Γ, VASP relaxed 15 defect structures with PBEsol, and then, with r²SCAN, the best at each charge that the defect held. A relaxation stops, often at its first step in the second functional, once it is predicted to gain under 4 meV more in the first or 8 meV in the second, and that gain is counted. One that runs out of steps may have up to 50 meV left. The size correction (after Kumagai and Oba) uses a static permittivity of 10.1 to 10.5 by axis.", "An electron that might trap itself beside it wasn't sought. Only the nearest neighbours are listed, so longer bonds may be left out.", "The remaining notes are on the crystal's structure and ground state.", "The gap in r²SCAN is typically 20 to 30% too narrow, by our tests."], "caution": "Some of these results are doubtful; see the notes after them.", "values": {"host_band_gap_eV": 1.6, "stable_charges": [0], "transition_levels": []}, "structure": {"cell": {"a": 5.221, "b": 5.233, "c": 10.416}, "sites": [["Be", "4c", 0, 0.25, 0.119], ["Si", "4c", 0, 0.25, 0.6213], ["As", "4a", 0.7692, 0, 0.25], ["P", "4b", 0.25, 0.0107, 0]], "relaxed_in": "r²SCAN", "starting_structure": "a calculated one from the Open Quantum Materials Database"}, "ground_state": {"method": "r²SCAN", "program": "our DFT code", "energy_above_hull_meV_per_atom": 8, "magnetic_order": "none"}, "notes_on_the_results": {"notes": ["VASP then ran DD-RSH-CAM on one of the defect's structures and on the perfect cell, with the atoms held. Those are the states that were stable in r²SCAN or might become so, and the hybrid hasn't tested any other charge. The valence-band top is the perfect cell's highest level, moved by r²SCAN's step from its k-point to the true top, and the gap of 1.6 eV is DD-RSH-CAM's by our DFT code. DD-RSH-CAM's share of exact exchange falls from 100% at short range to 11% at long range, which is the inverse of the crystal's electronic permittivity, and is half way between at 0.4 Å.", "The defect is neutral at every Fermi level, with no level found in the gap. No positive state was found to be stable in the gap. No negative state was found to be stable in the gap.", "Counting from the valence-band top, the study from r²SCAN's energies, in HSE06's gap of 1.5 eV, has no level in the gap.", "At a charge of 0, it has 2 Be at 2.18 Å and 2 Si at 2.26 Å, where As had 2 Be at 2.24 Å and 2 Si at 2.34 Å.", "Another form of this crystal is 5 meV per atom lower, so this one may be unstable to a distortion that this supercell can't hold."], "on_the_method": {"known_error": "This sort of defect wasn't checked systematically, but donors' levels deeper than 0.1 eV were 0.4 eV from measured ones on average, and anion vacancies' 0.2 eV."}}, "run_times": {"this_property": ["Our DFT code, r²SCAN DFPT permittivity and Born charges with their ground state (8 atoms, 144 k-points, 9×9×9 k-mesh for the density and further k-points of its own for the field's response): 28 s on 16 vCPUs (AMD EPYC).", "Our DFT code, RPA@r²SCAN dielectric matrix at one q-point with its ground state (8 atoms, 9 k-points, 1,277 empty bands, 150 eV screening cutoff): 27 s on 16 vCPUs (AMD EPYC).", "Our DFT code, DD-RSH-CAM single point (8 atoms, 5×5×5 k-mesh): 47 s on 16 vCPUs (AMD EPYC).", "Our DFT code, DD-RSH-CAM's screened stand-in single point with band energies, 2 runs (8 atoms, 5×5×5 k-mesh): 45 s (bands at 1 k-point) and 54 s (bands at 2 k-points) on 16 vCPUs (AMD EPYC).", "Our DFT code, r²SCAN single point (8 atoms, 72 k-points): 6 s on 4 vCPUs (AMD EPYC).", "Our DFT code, HSE06 single point with band energies, 2 runs (8 atoms, 5×5×5 k-mesh): 47 s (bands at 2 k-points) and 49 s (bands at 1 k-point) on 16 vCPUs (AMD EPYC).", "Our DFT code, r²SCAN single point with band energies (8 atoms, 128 k-points, bands at 4 k-points): 9 s on 4 vCPUs (AMD EPYC).", "Our DFT code, r²SCAN DFPT Γ-point phonons, permittivity and Born charges with their ground state (8 atoms, 144 k-points, 9×9×9 k-mesh for the density and further k-points of its own for the field's response): 36 s on 16 vCPUs (AMD EPYC).", "pydefect, finite-size charge corrections, 12 runs: 2 s each on 4 vCPUs (AMD EPYC), summing to 24 s.", "Its runs, timed or not, include those on the perfect crystal, and the semilocal search for the defect's structures."]}}